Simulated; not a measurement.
{"formula": "Ba2ZrS4", "space_group": "I4/mmm", "property": "an insulator's optical gap, which is its quasiparticle gap less the exciton's binding", "method": {"name": "G₀W₀ with the Wannier–Mott model, starting from the crystal as relaxed in r²SCAN+rVV10", "program": "dft", "as_run": ["Optical gap by G₀W₀, with the Wannier–Mott model in place of the Bethe–Salpeter equation, in the DFT code, from r²SCAN's states on its structure from r²SCAN+rVV10. Spin–orbit coupling, phonons and the ions' screening are left out."], "by_quantity": ["optical gap: G₀W₀ and the Wannier–Mott model, for the lowest exciton, which may be dark or indirect; estimated for the indirect exciton, with the direct one at 1.89 eV, and with the binding by the Wannier–Mott model"], "in_general": "The lowest singlet exciton's binding energy is taken off G₀W₀'s gap from r²SCAN, which copper can make 1 eV too low. Spin–orbit coupling, phonons and the ions' screening are left out. The result missed 45 measured optical gaps above 3 eV by 0.4 eV on average, against HSE06's 0.8. It was 0.3 eV too high in d⁰ and f⁰ oxides under 5 eV, probably partly because our basis is incomplete, and averaged 0.3 too low above 5 eV. The DFT code calculates the quasiparticle levels and solves the equation. Our own scripts extrapolate both in k-points and basis, subtract the binding from the gap, and solve the Wannier–Mott model for an exciton that is too wide.", "caveats": ["No parameter was fitted to measurement, but r²SCAN is G₀W₀'s usual start here because it came nearest to measured gaps in tests, which may have included this crystal."]}, "notes": ["Optical gap by G₀W₀, with the Wannier–Mott model in place of the Bethe–Salpeter equation, in the DFT code, from r²SCAN's states on its structure from r²SCAN+rVV10. Spin–orbit coupling, phonons and the ions' screening are left out."], "caution": "Some of these results are doubtful; see the notes after them.", "structure": {"cell": {"a": 4.959, "c": 15.761}, "sites": [["Ba", "4e", 0, 0, 0.3582], ["Zr", "2a", 0, 0, 0], ["S", "4c", 0, 0.5, 0], ["S", "4e", 0, 0, 0.1636]], "relaxed_in": "r²SCAN+rVV10", "starting_structure": "a calculated one from the Materials Project"}, "values": {"optical_gap_by_G₀W₀_and_the_Wannier–Mott_model_in_eV": "1.7 (estimated for the indirect exciton, with the direct one at 1.89 eV, and with the binding by the Wannier–Mott model)", "energy_of_the_lowest_direct_exciton_by_G₀W₀_and_the_Wannier–Mott_model_in_eV": 1.89, "excess_of_the_least_direct_gap_over_the_band_gap_by_G₀W₀_before_the_exciton_in_eV": 0.19, "binding_energy_of_the_exciton_that_the_optical_gap_counts_in_eV": "0.07 (by the Wannier–Mott model)", "band_gap_by_G₀W₀_before_the_exciton_in_eV": 1.77, "is_found_to_have_a_dark_or_weak_lowest_exciton_with_no_bright_line_within_0.4_eV_(counted_as_no_if_its_brightness_isn't_calculated)": false}, "notes_on_the_results": {"notes": ["Band gap by G₀W₀: 1.77 eV, indirect, from the zone-boundary point k = (0.5, 0.5, 0) to Γ. The least direct gap is 1.96 eV, at Γ. Here k is in the reciprocal axes of the conventional cell.", "The bands' curvature at r²SCAN's least direct gap suggests, by its mean over directions, an exciton with a radius of 18 Å, too wide for the equation's k-meshes, so the equation wasn't tried. The Wannier–Mott model stands in, with r²SCAN's masses and an electronic permittivity of 6.43 by perturbation theory. It gives a binding energy of 0.07 eV. The model is solved variationally, with a hydrogen-like orbit that has its own radius along each axis, since a mean over directions would bind this exciton too weakly. The exciton's brightness isn't calculated.", "Optical gap: 1.70 eV, with a numerical error of about 0.07 eV. That is an estimate of the indirect exciton's energy. Only the direct exciton is calculated, which lies at 1.89 eV, and the indirect one is taken to be bound as strongly. Light makes an indirect exciton only with a phonon, so absorption begins weakly."], "on_the_method": {"caveats": ["The bands' curvature at r²SCAN's least direct gap suggests, by its mean over directions, an exciton with a radius of 18 Å, too wide for the equation's k-meshes, so the equation wasn't tried. The Wannier–Mott model stands in, with r²SCAN's masses and an electronic permittivity of 6.43 by perturbation theory. It gives a binding energy of 0.07 eV.", "Optical gap: 1.70 eV, with a numerical error of about 0.07 eV. That is an estimate of the indirect exciton's energy."], "uncertainty_of_the_calculation": {"optical gap": "0.07 eV"}}}, "run_times": {"this_calculation": ["G₀W₀@r²SCAN quasiparticle energies with their ground state, 4 runs (7 atoms): from 18 s (16 k-points, 468 bands, 100 eV screening cutoff) to 72 s (16 k-points, 961 bands, 165 eV screening cutoff) on 4 vCPUs (Intel Xeon), summing to 2.4 min.", "G₀W₀@r²SCAN quasiparticle energies with their ground state, 2 runs (7 atoms): 14 s (75 k-points, 468 bands, 100 eV screening cutoff) and 59 s (16 k-points, 1,873 bands, 260 eV screening cutoff) on 16 vCPUs.", "r²SCAN+rVV10 single point with band energies (7 atoms, 147 k-points, bands at 13 k-points): 8 s on 4 vCPUs (Intel Xeon).", "r²SCAN single point, 2 runs (7 atoms): 6 s (75 k-points) and 11 s (243 k-points) on 4 vCPUs (AMD EPYC).", "r²SCAN single point with band energies, 3 runs (7 atoms): from 9 s (147 k-points, bands at 7 k-points) to 12 s (147 k-points, bands at 66 k-points) on 4 vCPUs (AMD EPYC), summing to 31 s.", "r²SCAN DFPT permittivity and Born charges with their ground state (7 atoms, 243 k-points, 400-point k-mesh for the field's response in a reduced basis, 1,176-point k-mesh for the sum of the electric susceptibility): 2.1 min on 16 vCPUs (Intel Xeon).", "Together these used 66 vCPU-minutes."]}}